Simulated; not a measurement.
{"material": "amorphous Ta₈₈Zr₁₂ oxide", "family": "optical oxide films and glasses", "design": {"base": "Ta", "second": "Zr", "second_percent": 12, "third": null, "third_percent": 0, "fourth": null, "fourth_percent": 0}, "nominal_atomic_percent": {"O": 70.93, "Ta": 25.58, "Zr": 3.49}, "method": "The learned potential PET-MAD-S 1.6 cooled 6 melts of about 102 atoms (starting temperature 4200 to 4500 K) at 91 to 98 K/ps, with its pressure corrected to DFT's, to 45% of their starting temperature, and then to 300 K in a few ps. r²SCAN+rVV10 then relaxed each glass's atoms and volume at 0 K. Springs kept the hot anions from pairing. So fast a quench leaves more disorder than a real glass has, and the composition may really crystallise or unmix. VASP then calculated the cells in r²SCAN+rVV10 at one k-point, without spin. A cell counts as relaxed if no force is over 0.15 eV/Å. A learned potential proposes how the ions follow a strain or a field, and directions in which it slides are pinned. That can leave one cell's modulus a fifth too high. The moduli are Voigt's averages, an upper bound. Neighbours are counted within 1.32 times the cation's usual distance to its three nearest anions, and their means are over the cations. The mean bond length averages each kind of bond's median. The formation energy is from the elements' crystals and molecules, whose runs had their own cutoff and k-meshes, with no correction. The electrons' responses are plain r²SCAN's. The spectrum is of independent electrons on a finer mesh, with the empty bands raised by HSE06's shift. Tauc's line is fitted where α is 30,000 to 200,000 per cm, and no gap is given where it ends well below the cells' lowest transitions. The index is at 633 nm, from ε∞ in a finite field, with that spectrum's dispersion.", "check_against_measurements": {"summary": "Against measurements on dense films and bulk glasses of oxides and oxynitrides, this method's mean error, and its root-mean-square error in a change, were: density 1% low and 5% (45 cases); Young's modulus 18% low and 21% (29 cases); index 1% high and 3% (34 cases); dielectric constant κ 3% low and 37% (76 cases); Tauc gap 13% low and 23% (31 cases, and 1 with no value). Over amorphous materials of all sorts, they were 1% high and 2% for 50 bond lengths, and 1% high and 13% for 53 coordination numbers. No formation energy or thermal conductivity was compared.", "properties": {"density": {"bar": "met", "least_change_taken_as_resolved": "12%"}, "Young's modulus": {"bar": "missed, with an error in a change of 21% (23% among films), against a bar of 11% and 64% for predicting no change", "least_change_taken_as_resolved": "26%"}, "refractive index": {"bar": "missed, with an error in a change of 4.1% among films, against a bar of 3.5% and 19% for predicting no change", "least_change_taken_as_resolved": "7%"}, "dielectric constant κ": {"bar": "missed, with an error in a change of 37% (45% among films), against a bar of 15% and 90% for predicting no change", "least_change_taken_as_resolved": "57%"}, "Tauc gap": {"bar": "missed, with an error in a change of 23%, against a bar of 9% and 39% for predicting no change", "least_change_taken_as_resolved": "26%"}, "mean bond length": {"bar": "missed, with an error in a change of 2.7% among films, against a bar of 2% and 22% for predicting no change", "least_change_taken_as_resolved": "4%"}, "mean coordination number": {"bar": "missed, with an error in a change of 13% (15% among films), against a bar of 10% and 69% for predicting no change", "least_change_taken_as_resolved": "17%"}}}, "density_g_per_cm3": {"mean": 7.349, "standard_error": 0.156, "cells": 6}, "youngs_modulus_gpa": {"mean": 95.204, "standard_error": 7.426, "cells": 6}, "refractive_index": {"mean": 2.121, "standard_error": 0.022, "cells": 4}, "static_dielectric_constant": {"mean": 19.37, "standard_error": 0.846, "cells": 4}, "tauc_gap_ev": {"mean": 4.663, "standard_error": 0.049, "cells": 4}, "mean_coordination": {"mean": 5.718, "standard_error": 0.091, "cells": 6}, "mean_bond_length_angstrom": {"mean": 1.977, "standard_error": 0.007, "cells": 6}, "formation_energy_ev_per_atom": {"mean": -3.083, "standard_error": 0.004, "cells": 6}, "reuss_lower_bound_on_youngs_modulus_gpa": 82.197, "neighbours": {"O": {"Ta": {"number": 2.044, "median_distance_angstrom": 1.959}, "Zr": {"number": 0.299, "median_distance_angstrom": 2.101}}, "Ta": {"O": {"number": 5.66, "median_distance_angstrom": 1.959}}, "Zr": {"O": {"number": 6.143, "median_distance_angstrom": 2.101}}}, "spectrum": {"note": "Near and below the gap it includes the defect states that so fast a quench leaves.", "photon_energy_ev": [3.7, 4.2, 4.7, 5.2, 5.7, 6.2, 6.7, 7.2, 7.7], "epsilon_2": [0.0, 0.0, 0.048, 0.794, 2.899, 4.97, 5.861, 5.76, 5.2]}, "notes_on_the_results": {"remarks": ["HSE06's highest filled and lowest empty levels at Γ, which may be a defect's, lie 4.58, 4.50, 4.73, 4.71 eV apart in the cells. It puts the six levels on each side of the gap 1.05 eV further apart, on average, than r²SCAN does.", "Tauc's line is fitted to the cells' mean r²SCAN spectrum of independent electrons, raised by that much, where α is 30,000 to 200,000 cm⁻¹. α first reaches 10,000 cm⁻¹ at 4.85 eV and 100,000 cm⁻¹ at 5.30 eV.", "The cells' own indices are 2.091, 2.113, 2.096, 2.183, and those cells' mean density is 7.363 g/cm³."]}, "run_times": ["melt and quench on the learned potential PET-MAD-S 1.6 (with VASP's single points, to correct its pressure), 6 runs (100 to 103 atoms): 4,658 to 5,398 s each on 4 vCPUs (AMD EPYC, Intel Xeon).", "r²SCAN+rVV10 relaxation in VASP, 6 runs (100 to 103 atoms): 427 to 4,885 s each on 16 vCPUs (AMD EPYC, Intel Xeon).", "r²SCAN response to a field in VASP, 4 runs (100 to 103 atoms): 1,276 to 4,149 s each on 16 vCPUs (AMD EPYC, Intel Xeon).", "r²SCAN+rVV10 force constants in VASP, 4 runs (100 to 103 atoms): 489 to 752 s each on 16 vCPUs (AMD EPYC).", "r²SCAN+rVV10 elastic constants in VASP, 6 runs (100 to 103 atoms): 877 to 1,631 s each on 16 vCPUs (AMD EPYC, Intel Xeon).", "HSE06 levels in VASP, 4 runs (100 to 103 atoms): 223 to 385 s each on 16 vCPUs (AMD EPYC, Intel Xeon).", "r²SCAN optical spectrum in VASP, 4 runs (100 to 103 atoms): 526 to 1,095 s each on 16 vCPUs (AMD EPYC, Intel Xeon).", "r²SCAN response to a field in VASP (again, by damped steps, as the Born charges had missed their sum rule) (103 atoms): 3,042 s on 16 vCPUs (AMD EPYC)."]}